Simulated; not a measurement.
{"formula": "ZnInGaO4", "space_group": "R3m", "property": "point defect", "of": {"defect": "Ce on Ga's site"}, "method": {"name": "HSE06 supercell at one k-point, with the atoms relaxed from where r²SCAN left them after a search in PBEsol, and corrected for its size, with r²SCAN's changes of energy in a larger supercell of 175 atoms", "program": "VASP 6.6.1, with our DFT code for the band gap and the permittivities, and pydefect 0.10.1 for the correction", "known_error": "Levels of a 4f shell weren't checked against measurement, but in r²SCAN Eu's lay 1.1 and 2.9 eV nearer the valence band, in two crystals, than an empirical model of spectra puts them; those tests had no larger supercell and no relaxation in the hybrid. This method failed a later check on impurities of many sorts, though it would have passed without the cases in Ge. It missed 11 of 52 measured levels, and we allowed at most a fifth. With each missed one put at a band edge, it was off by 17% of the gap on average, and a guess of mid-gap by 24%. That leaves out 54 more, which it hadn't settled or hadn't been run for. Of the 33 in hosts other than Ge it missed 2, and was off by 9%, against that guess's 24%."}, "notes": ["Charges from +1 to −1 were calculated, in a supercell of 63 atoms whose images lie 9.9 Å apart. There, at one mean-value k-point, away from Γ, VASP relaxed eleven defect structures with PBEsol, and then, with r²SCAN, the best at each charge that the defect held. A relaxation stops, often at its first step in the second functional, once it is predicted to gain under 4 meV more in the first or 8 meV in the second, and that gain is counted. One that runs out of steps may have up to 50 meV left. The size correction (after Kumagai and Oba) uses a static permittivity of 9.4 to 13.0 by axis.", "Only the nearest neighbours are listed, so longer bonds may be left out.", "The remaining notes are on the crystal's structure and ground state.", "The gap of an oxide of Zn, Cd, In or tetravalent Sn in r²SCAN is often half the real one."], "caution": "Some of these results are doubtful; see the notes after them.", "values": {"host_band_gap_eV": 3.03, "stable_charges": [1, 0], "further_charges_may_be_stable": true, "transition_levels": [{"charges": "+1/0", "above_valence_band_eV": null, "below_conduction_band_eV": null}]}, "structure": {"cell": {"a": 3.311, "c": 25.764}, "sites": [["Zn", "3a", 0, 0, 0], ["In", "3a", 0, 0, 0.2157], ["Ga", "3a", 0, 0, 0.4316], ["O", "3a", 0, 0, 0.0977], ["O", "3a", 0, 0, 0.3553], ["O", "3a", 0, 0, 0.5074], ["O", "3a", 0, 0, 0.9235]], "relaxed_in": "r²SCAN", "starting_structure": "a calculated one from the Materials Project"}, "ground_state": {"method": "r²SCAN", "program": "our DFT code", "energy_above_hull_meV_per_atom": 22, "magnetic_order": "none"}, "notes_on_the_results": {"notes": ["VASP then relaxed the perfect cell and three of the defect's structures in HSE06, on the same lattice. The perfect cell's atoms moved by up to 0.02 Å, which gained 0.02 eV, and the defect's structures were given the same moves beforehand. The valence-band top is the perfect cell's highest level, moved by r²SCAN's step from its k-point to the true top. The gap of 3.03 eV is HSE06's by our DFT code on r²SCAN's structure, plus the 0.02 eV by which relaxing widened it at the cell's k-point.", "With r²SCAN, VASP also relaxed the states that are stable or nearly so in a larger supercell, of 175 atoms whose images lie 12.8 Å apart, and corrected them likewise. That changed their energies by −0.16 eV at +1 and −0.24 eV at 0. HSE06 wasn't run in that cell, and its energies at those charges are given the same changes.", "As the Fermi level rises through the gap, the defect's charge goes from +1 to 0. (+1/0) isn't settled: at a charge of 0, the study in r²SCAN, with self-interaction taken out, traps its electron, and the hybrid binds it less than that study does, and by under 0.6 eV if at all, starting from a structure from that study. It isn't known whether the defect can turn negative.", "Counting from the valence-band top, the study from r²SCAN's energies, in HSE06's gap of 3.01 eV on r²SCAN's structure, has (+1/0) at 1.91 eV. That study's energy at a charge of 0 isn't plain r²SCAN's, whose self-interaction tends to spread a carrier. The trapped electron's energy is taken from its orbital, as calculated in the same structure without that carrier. Not all of that study's levels are settled.", "At a charge of +1, it has 5 O at 2.12 Å, where Ga had 5 O at 1.91 to 1.97 Å.", "The defect's own relaxation in HSE06 gained 0.02 eV at +1. With self-interaction taken out, the study in r²SCAN traps an electron 1.10 eV from the conduction-band bottom, at a charge of 0. Methods can differ by half an eV or more on such a carrier, even on one structure.", "Where Ce has a partly filled d or f shell, its levels are less sure, since its starting structures and spins come from semilocal functionals, and a hybrid too can misplace such a shell. Spin–orbit coupling is left out, though it is strong in the f shell of Ce. At a charge of −1 the extra electrons spread widely from each of the search's usual starting structures that settled in PBEsol, whose conduction band lies too low. So four distorted starting structures were relaxed again at a k-point where that band lies 1.12 eV higher. None gave a settled structure with those electrons localised in the gap. A DX centre isn't ruled out.", "These further numbers aren't settled. A state at a charge of 0 isn't counted, since a carrier is bound less than in r²SCAN with its self-interaction taken out. If it is counted, then by HSE06's own states, at +1 and 0, (+1/0) lies 0.30 eV below the conduction-band bottom.", "No starting structure put a second electron into the first one's distortion, so a state with two may lie lower than any here, which would deepen its level or add one.", "HSE06 often makes so wide a gap too narrow, by a few tenths of an eV or, in the widest, by over 2 eV, so levels may lie further from one edge or both than is given, and one just inside the true gap may be missed.", "The functionals r²SCAN, HSE06 and DD-RSH-CAM agree that this defect can turn positive (a donor level), and that it is stable at a charge of +1 and 0. A level counts here however deep it is, and needn't dope the crystal. Further charges may be stable in each. No level has a value in two of them. These results aren't independent: each hybrid starts from r²SCAN's structures and spins and tries no other charge, and r²SCAN takes HSE06's band edges.", "Across a series of dopants on Ga's site in this crystal, r²SCAN and HSE06 agree on the trend of the levels that both give as values. Among 9 dopants, 36 pairs of those levels have the same charges and lie at least 5% of the gap apart in some functional, and both put 36 of these pairs in the same order. That leaves out any level that one of them doesn't settle, on which they may agree less. On whether a dopant can turn positive, negative, both or neither anywhere in the gap, they agree for 14 of the 14 whose stable charges both give. DD-RSH-CAM has too few of those levels to be compared."]}, "run_times": {"this_property": ["Our DFT code, r²SCAN single point (7 atoms, 121 k-points): 4 s on 4 vCPUs (AMD EPYC).", "Our DFT code, HSE06 single point with band energies (7 atoms, 121 k-points, bands at 3 k-points): 31 s on 16 vCPUs (AMD EPYC).", "Our DFT code, r²SCAN single point with band energies (7 atoms, 432 k-points, bands at 4 k-points): 5 s on 4 vCPUs (AMD EPYC).", "Our DFT code, r²SCAN DFPT Γ-point phonons, permittivity and Born charges with their ground state (7 atoms, 256 k-points, further k-points of its own for the field's response): 15 s on 16 vCPUs (AMD EPYC).", "pydefect, finite-size charge corrections, 19 runs: 2 to 4 s each on 4 vCPUs, summing to 54 s.", "Its runs, timed or not, include those on the perfect crystal, and the semilocal search for the defect's structures."]}}